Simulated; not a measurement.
{"formula": "HgCd4O5", "space_group": "C2/m", "property": "optical response and colour of a metal", "method": {"name": "r²SCAN", "program": "dft", "known_error": "In our tests on 21 metals, its reflectance near 633 nm missed the measured one by 4 percentage points in the median, but by 19 to 28 in copper, TiN and AuAl₂, and in an earlier test by 38 in VN."}, "notes": ["The spectrum is that of independent particles, without local fields or spin–orbit coupling. The free electrons' damping isn't calculated, but taken as 0.1 eV. The transitions between bands are smeared by 0.1 eV, and their lifetimes, which would smooth peaks and dips, are left out.", "A reflectance is a flat surface's at normal incidence, and the colour is that of its mirror reflection in daylight. They and ε are means over polarisations. The film is free-standing and has that mean ε, and the sunlight is AM1.5G. The sphere is far smaller than the wavelength, and a value for a range is a mean over photon energy."], "caution": "Some of these results are doubtful; see the notes after them.", "values": {"unscreened_plasma_energy_of_free_electrons_eV": null, "polarisation_of_plasmon_and_onset": "none, as they are those of the mean ε", "lowest_plasmon_eV": null, "interband_onset_eV": 1.48, "reflectance_percent": {"450 nm": 23, "550 nm": 23, "633 nm": 23, "650 nm": 23}, "permittivity_at_633_nm": {"ε1": 7.4, "ε2": 2.6}, "interband_ε2": {"0.5 eV": 0.07, "0.75 eV": 0.08, "1 eV": 0.08, "1.25 eV": 0.11, "1.5 eV": 1.2, "2 eV": 2.7, "3 eV": 4.0, "5 eV": 4.7}, "colour_CIELAB": {"L*": 55, "a*": 0, "b*": 0, "C*": 0}, "sunlight_absorbed_by_an_opaque_piece_percent": 79, "daylight_through_a_10_nm_film_percent": 68, "width_of_hyperbolic_range_eV": 0.0, "absorption_of_a_small_sphere_in_water_um2_per_um3": {"400 to 700 nm": 8.1, "700 to 1350 nm": 1.0}, "mean_interband_ε2_from_800_to_2500_nm": 0.23}, "structure": {"cell": {"a": 11.124, "b": 3.349, "c": 8.218, "beta": 119.73}, "sites": [["Hg", "2a", 0, 0, 0], ["Cd", "4i", 0.2022, 0, 0.7983], ["Cd", "4i", 0.4023, 0, 0.6011], ["O", "2c", 0, 0, 0.5], ["O", "4i", 0.2018, 0, 0.3059], ["O", "4i", 0.3947, 0, 0.1059]], "relaxed_in": "r²SCAN", "starting_structure": "a calculated one from the Alexandria database"}, "ground_state": {"method": "r²SCAN", "program": "dft", "energy_above_hull_meV_per_atom": 47, "magnetic_order": "none"}, "notes_on_the_results": {"notes": ["In this method it is a semimetal, whose few free carriers depend on how the Fermi level is smeared. Their plasma energy comes out about 0.9 eV, which is too rough to count as a value, and the plasmon gets none either.", "Up to 8 eV, the mean ε₂ of the transitions between bands has local peaks of 4.0 at 2.9 eV, 5.0 at 5.6 eV and 4.0 at 6.9 eV. It first reaches 1 at 1.48 eV.", "The absorption of a small sphere of it in water has no strong, clear peak between 0.5 and 5 eV, but rises to 31 μm² per μm³ by 5 eV. The sphere's plasmon needs ε₁ near −3.5 and a small ε₂.", "The remaining notes are on the crystal's structure and ground state.", "The ground state's bands, in r²SCAN, touch or overlap only slightly, and that functional can close a real gap.", "Spin–orbit coupling takes the ground state's density of states at the Fermi level from 0.05 to 0.03 per eV per atom."]}, "run_times": {"this_property": ["r²SCAN single point with independent-particle optics (10 atoms, 480 k-points, 42 empty bands): 23 min on 16 vCPUs (AMD EPYC)."]}}